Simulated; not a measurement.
{"formula": "Ca5Cu2Ir2O12", "space_group": "P1", "property": "electric field gradients and quadrupole couplings", "method": {"name": "r²SCAN+U (U = 3 eV on Cu)", "program": "dft", "known_error": "These runs use the DFT code's usual PAW data, as the ground state did."}, "notes": ["The gradients are for atoms at rest. Vzz is the tensor's principal value of largest size. A coupling is the size of eQVzz/h, for the isotope's tabulated quadrupole moment Q (Stone, IAEA, INDC(NDS)-0833, 2021). A site's number counts its element's sites in the structure's order.", "Spin–orbit coupling is left out, which can move the gradients at and beside Ir. In our tests it moved some heavy elements' by next to nothing, and Bi's in Bi₂Se₃ by over half.", "The gradients are those of the magnetic state, whose order, uneven filling of the orbitals or slight distortion can give a site a gradient or an asymmetry that the structure's symmetry forbids. Where it makes a site's atoms differ, the largest is given. An NQR line leaves out the hyperfine field of that order, which would split it.", "The gradient at Ir depends on how its open d shell is filled, which spin–orbit coupling, left out here, can change. In our tests on four salts of Fe with nearly degenerate d orbitals, the splittings were mostly 1.6 to 3 times too large.", "The remaining notes are on the crystal's structure and ground state.", "The magnetic orders were compared without spin–orbit coupling, which is strong on Ir, and can change which is lowest.", "r²SCAN+U can choose the wrong magnetic order, or give one to a crystal that really has none.", "Where Cu is beyond divalent, the gap and the moments can be false: r²SCAN with a U gave both to LaCuO₃, whose films are paramagnetic metals (Wang et al., arXiv:2504.07369, 2025)."], "caution": "Some of these results are doubtful; see the notes after them.", "values": {"sites": {"Ca1": {"Vzz_1e21_V_per_m2": -2.22, "asymmetry": 0.43, "isotope": "43Ca", "quadrupole_coupling_size_MHz": 2.19, "highest_NQR_line_MHz": 0.461}, "Ca2": {"Vzz_1e21_V_per_m2": 2.34, "asymmetry": 0.88, "isotope": "43Ca", "quadrupole_coupling_size_MHz": 2.31, "highest_NQR_line_MHz": 0.455}, "Ca3": {"Vzz_1e21_V_per_m2": 2.01, "asymmetry": 0.46, "isotope": "43Ca", "quadrupole_coupling_size_MHz": 1.98, "highest_NQR_line_MHz": 0.416}, "Ca4": {"Vzz_1e21_V_per_m2": -1.76, "asymmetry": 0.73, "isotope": "43Ca", "quadrupole_coupling_size_MHz": 1.73, "highest_NQR_line_MHz": 0.351}, "Ca5": {"Vzz_1e21_V_per_m2": -1.03, "asymmetry": 0.75, "isotope": "43Ca", "quadrupole_coupling_size_MHz": 1.02, "highest_NQR_line_MHz": 0.205}, "Cu1": {"Vzz_1e21_V_per_m2": -8.17, "asymmetry": 0.16, "isotope": "63Cu", "quadrupole_coupling_size_MHz": 43.5, "highest_NQR_line_MHz": 21.8}, "Cu2": {"Vzz_1e21_V_per_m2": -7.43, "asymmetry": 0.49, "isotope": "63Cu", "quadrupole_coupling_size_MHz": 39.5, "highest_NQR_line_MHz": 20.5}, "Ir1": {"Vzz_1e21_V_per_m2": 21.1, "asymmetry": 0.37, "Vzz_axis": "at 15° to its shortest bond (to O)", "isotope": "191Ir", "quadrupole_coupling_size_MHz": 417, "highest_NQR_line_MHz": 213}, "Ir2": {"Vzz_1e21_V_per_m2": 21.5, "asymmetry": 0.4, "Vzz_axis": "at 16° to its shortest bond (to O)", "isotope": "191Ir", "quadrupole_coupling_size_MHz": 425, "highest_NQR_line_MHz": 218}, "O1": {"Vzz_1e21_V_per_m2": 5.92, "asymmetry": 0.23, "isotope": "17O", "quadrupole_coupling_size_MHz": 3.67, "highest_NQR_line_MHz": 1.09}, "O2": {"Vzz_1e21_V_per_m2": -5.65, "asymmetry": 0.93, "isotope": "17O", "quadrupole_coupling_size_MHz": 3.5, "highest_NQR_line_MHz": 0.936}, "O3": {"Vzz_1e21_V_per_m2": 6.37, "asymmetry": 0.98, "isotope": "17O", "quadrupole_coupling_size_MHz": 3.95, "highest_NQR_line_MHz": 1.05}, "O4": {"Vzz_1e21_V_per_m2": 6.72, "asymmetry": 0.83, "isotope": "17O", "quadrupole_coupling_size_MHz": 4.16, "highest_NQR_line_MHz": 1.13}, "O5": {"Vzz_1e21_V_per_m2": -6.37, "asymmetry": 0.94, "isotope": "17O", "quadrupole_coupling_size_MHz": 3.94, "highest_NQR_line_MHz": 1.05}, "O6": {"Vzz_1e21_V_per_m2": 6.99, "asymmetry": 0.44, "isotope": "17O", "quadrupole_coupling_size_MHz": 4.33, "highest_NQR_line_MHz": 1.25}, "O7": {"Vzz_1e21_V_per_m2": 7.19, "asymmetry": 0.69, "isotope": "17O", "quadrupole_coupling_size_MHz": 4.45, "highest_NQR_line_MHz": 1.24}, "O8": {"Vzz_1e21_V_per_m2": 6.84, "asymmetry": 0.35, "isotope": "17O", "quadrupole_coupling_size_MHz": 4.23, "highest_NQR_line_MHz": 1.24}, "O9": {"Vzz_1e21_V_per_m2": 6.5, "asymmetry": 0.88, "isotope": "17O", "quadrupole_coupling_size_MHz": 4.02, "highest_NQR_line_MHz": 1.08}, "O10": {"Vzz_1e21_V_per_m2": 6.56, "asymmetry": 0.35, "isotope": "17O", "quadrupole_coupling_size_MHz": 4.06, "highest_NQR_line_MHz": 1.19}, "O11": {"Vzz_1e21_V_per_m2": 5.31, "asymmetry": 0.18, "isotope": "17O", "quadrupole_coupling_size_MHz": 3.29, "highest_NQR_line_MHz": 0.981}, "O12": {"Vzz_1e21_V_per_m2": -6.57, "asymmetry": 0.96, "isotope": "17O", "quadrupole_coupling_size_MHz": 4.07, "highest_NQR_line_MHz": 1.08}}}, "structure": {"cell": {"a": 6.431, "b": 6.493, "c": 6.44, "alpha": 91.56, "beta": 92.22, "gamma": 90.66}, "sites": [["Ca", "1a", 0, 0, 0], ["Ca", "1a", 0.1319, 0.8517, 0.4848], ["Ca", "1a", 0.4975, 0.118, 0.8657], ["Ca", "1a", 0.6449, 0.6181, 0.6958], ["Ca", "1a", 0.7933, 0.4844, 0.2017], ["Cu", "1a", 0.216, 0.4745, 0.7562], ["Cu", "1a", 0.5594, 0.0047, 0.4096], ["Ir", "1a", 0.3872, 0.728, 0.0907], ["Ir", "1a", 0.8876, 0.2338, 0.5974], ["O", "1a", 0.1035, 0.6829, 0.1558], ["O", "1a", 0.1751, 0.1769, 0.7137], ["O", "1a", 0.2962, 0.7676, 0.7924], ["O", "1a", 0.3505, 0.0192, 0.1839], ["O", "1a", 0.4358, 0.4489, 0.9716], ["O", "1a", 0.4942, 0.7128, 0.3826], ["O", "1a", 0.5994, 0.2894, 0.5055], ["O", "1a", 0.6713, 0.7986, 0.0214], ["O", "1a", 0.7823, 0.9493, 0.6369], ["O", "1a", 0.8204, 0.2995, 0.8849], ["O", "1a", 0.9436, 0.1559, 0.3207], ["O", "1a", 0.9768, 0.5267, 0.5626]], "relaxed_in": "r²SCAN+U (U = 3 eV on Cu)", "starting_structure": "a calculated one from the Materials Project"}, "ground_state": {"method": "r²SCAN+U", "program": "dft", "energy_above_hull_meV_per_atom": 86, "magnetic_order": "ferrimagnetic"}, "notes_on_the_results": {"notes": ["By Löwdin's projections in the DFT code, Ir1's d orbitals hold 6.79 electrons, and dxy + dx²−y² − (dxz + dyz)/2 − dz² is +0.45, with z along the axis of Vzz; Ir2's d orbitals hold 6.81 electrons, and dxy + dx²−y² − (dxz + dyz)/2 − dz² is +0.46, with z along the axis of Vzz. These counts move charge from anions to cations, so they compare only between sites with like neighbours, and to about 0.03 electron. A positive imbalance makes Vzz more positive, but uneven p orbitals, which aren't counted, often outweigh it.", "The gradient at Ir1 and Ir2 is less sure than the known error says.", "Where the asymmetry is near 1, Vzz's sign and axis say little.", "The remaining notes are on the crystal's structure and ground state.", "Its opposed Cu and Ir moments are equal, as in an antiferromagnet, and it counts as ferrimagnetic only because no symmetry relates their sites.", "The electrons with a U may settle in several states, and this is the lowest that a search found in this cell.", "The crystal has moments on Ir, which has no U, and in our tests on such compounds the gap in r²SCAN+U was typically a third of HSE06's.", "We don't give the band gap with spin–orbit coupling, which is in doubt."]}, "run_times": {"this_property": ["r²SCAN+U single point with electric field gradients (21 atoms, 144 k-points, spin-polarised): 1.8 min on 16 vCPUs (Intel Xeon).", "r²SCAN+U single point (21 atoms, 144 k-points, spin-polarised): 2.0 min on 16 vCPUs (AMD EPYC).", "Together these used 61 vCPU-minutes."]}}